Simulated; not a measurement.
{"formula": "AgOCN", "space_group": "P2_1/m", "property": "dielectric response", "method": {"name": "r²SCAN perturbation theory for the field, and r²SCAN+rVV10 finite displacements for the vibrations, at 0 K", "program": "dft", "known_error": "In our tests against measurements, in r²SCAN, electronic permittivities under 5, in transition metals' compounds, were typically 10% off (4 crystals), and static ones under 20 were 4% off (85, mostly measured at room temperature)."}, "notes": ["The indices and the reflectance, at normal incidence, hold well below the gap and above the vibrations, and the polarisability is by Clausius and Mossotti's relation. A single permittivity is a mean over directions, and the single index and the reflectance follow from the mean electronic permittivity. The principal indices are listed lowest first, and the birefringence is their spread.", "Tensors have x along a and y in the plane of a and b, and a Born tensor is that of the atom at its site's listed position, with a row for each direction of the field.", "The listed frequencies are harmonic, at Γ and transverse, with each degenerate set given once. Stability away from Γ wasn't calculated.", "The remaining notes are on the crystal's structure and ground state.", "r²SCAN+rVV10 puts Cu's and Ag's filled d levels too high, so such a compound's gap is typically 0.6 to 1.1 eV too narrow, and can close."], "caution": "The crystal's structure or ground state is in some doubt; see the notes after the results.", "values": {"static_permittivity": 7.01, "electronic_permittivity": 3.47, "ionic_permittivity": 3.54, "refractive_index": 1.86, "principal_refractive_indices": [1.719, 1.786, 2.064], "birefringence": 0.345, "reflectance_below_the_gap": 0.091, "electronic_polarisability_Å3_per_formula_unit": 6.03, "static_permittivity_tensor": [[6.94, 0, -0.94], [0, 6.39, 0], [-0.94, 0, 7.71]], "electronic_permittivity_tensor": [[3.14, 0, 0.46], [0, 3.19, 0], [0.46, 0, 4.07]], "born_charges_e": [{"site": "Ag", "mean": 1.09, "tensor": [[0.96, -0.04, 0.04], [0.04, 0.99, 0.11], [-0.05, -0.02, 1.31]]}, {"site": "C", "mean": 1.56, "tensor": [[0.81, 0, 1.09], [0, 0.13, 0], [1.53, 0, 3.73]]}, {"site": "O", "mean": -1.35, "tensor": [[-0.76, 0, -0.73], [0, -0.45, 0], [-0.88, 0, -2.83]]}, {"site": "N", "mean": -1.29, "tensor": [[-1.01, 0, -0.39], [0, -0.66, 0], [-0.6, 0, -2.21]]}], "infrared_active_frequencies_cm-1": [29, 51, 73, 97, 110, 158, 307, 393, 574, 638, 1335, 2237], "permittivity_that_each_adds": [0.07, 0.84, 1.07, 0.92, 0.11, 0.16, 0.14, 0.02, 0.04, 0.02, 0.01, 0.14], "other_optical_frequencies_cm-1": [69, 106, 135, 216, 331, 575, 649, 1337, 2224], "highest_polar_longitudinal_frequency_cm-1": 2347}, "measured": ["Measured: highest zone-centre phonon 2152 cm⁻¹ (powder, FT-IR absorption)."], "structure": {"cell": {"a": 3.275, "b": 6.113, "c": 5.605, "beta": 86.42}, "sites": [["Ag", "2a", 0, 0, 0], ["C", "2e", 0.3187, 0.25, 0.4239], ["O", "2e", 0.4404, 0.25, 0.6192], ["N", "2e", 0.2046, 0.25, 0.2248]], "relaxed_in": "r²SCAN+rVV10", "starting_structure": "a measured one from the Crystallography Open Database"}, "ground_state": {"method": "r²SCAN+rVV10", "program": "dft", "energy_above_hull_meV_per_atom": 241, "magnetic_order": "none"}, "notes_on_the_results": {"notes": ["Of the 3.54 that the ions add to the mean permittivity, 1.07 comes from the vibration at 73 cm⁻¹ (kinetic energy 46% Ag, 32% O and 13% C), 0.92 from that at 97 cm⁻¹ (65% Ag and 17% O) and 0.84 from that at 51 cm⁻¹ (72% Ag and 19% O). The polar vibrations' mean frequency, weighted by what each adds and taken over inverse squares, is 74 cm⁻¹. That leaves out those under 51 cm⁻¹, which together add only 0.07.", "The lowest optical vibration's kinetic energy is 100% Ag, and the highest one's 71% C, 18% N and 10% O.", "The structure's symmetry forbids piezoelectricity.", "The remaining notes are on the crystal's structure and ground state.", "Its volume ends 6% smaller than in the measured structure from which it began. The calculation leaves out thermal and zero-point expansion.", "Learned potentials relaxed some other structures of this formula and put them higher, and DFT didn't calculate them, so one may still be lower."]}, "run_times": {"this_property": ["r²SCAN+rVV10 finite-difference Γ-point phonons with their ground state (8 atoms, 84 k-points): 70 s on 16 vCPUs (AMD EPYC).", "r²SCAN DFPT permittivity and Born charges with their ground state (8 atoms, 84 k-points): 19 s on 16 vCPUs (AMD EPYC).", "Together these used 24 vCPU-minutes."]}}